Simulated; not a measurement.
{"formula": "BaCa8Mg4", "space_group": "I4/mmm", "property": "electric field gradients and quadrupole couplings", "method": {"name": "r²SCAN", "program": "dft", "known_error": "In our tests on 74 crystals, 83 quadrupole couplings of various elements lay typically 10% from the measured ones, and within 25% four times in five, though small ones can be far off."}, "notes": ["The gradients are for atoms at rest. Vzz is the tensor's principal value of largest size. A coupling is the size of eQVzz/h, for the isotope's tabulated quadrupole moment Q (Stone, IAEA, INDC(NDS)-0833, 2021). A site's number counts its element's sites in the structure's order."], "caution": "Some of these results are doubtful; see the notes after them.", "structure": {"cell": {"a": 12.069, "c": 6.806}, "sites": [["Ba", "2a", 0, 0, 0], ["Ca", "8i", 0.3467, 0, 0], ["Ca", "8j", 0.2834, 0.5, 0], ["Mg", "8f", 0.25, 0.25, 0.25]], "relaxed_in": "r²SCAN", "starting_structure": "a calculated one from the Alexandria database"}, "values": {"sites": {"Ba": {"Vzz_1e21_V_per_m2": -1.93, "asymmetry": 0.0, "isotope": "137Ba", "quadrupole_coupling_size_MHz": 11.0, "highest_NQR_line_MHz": 5.51}, "Ca1": {"Vzz_1e21_V_per_m2": 1.97, "asymmetry": 0.04, "isotope": "43Ca", "quadrupole_coupling_size_MHz": 1.94, "highest_NQR_line_MHz": 0.415}, "Ca2": {"Vzz_1e21_V_per_m2": -1.6, "asymmetry": 0.37, "isotope": "43Ca", "quadrupole_coupling_size_MHz": 1.58, "highest_NQR_line_MHz": 0.334}, "Mg": {"Vzz_1e21_V_per_m2": 0.36, "asymmetry": 0.55, "Vzz_axis": "at 31° to its shortest bond (to Mg)", "isotope": "25Mg", "quadrupole_coupling_size_MHz": 1.74, "highest_NQR_line_MHz": 0.494}}}, "ground_state": {"method": "r²SCAN", "program": "dft", "energy_above_hull_meV_per_atom": 43, "magnetic_order": "none"}, "notes_on_the_results": {"notes": ["At Mg, a coarser mesh of k-points changes the gradient by 11%.", "At Ba, Ca1 and Ca2, a coarser mesh of k-points may change the gradient by up to a quarter, or by 0.04 × 10²¹ V/m² where it is small."]}, "run_times": {"this_property": ["r²SCAN single point with electric field gradients (13 atoms, 384 k-points): 15 s on 16 vCPUs (AMD EPYC).", "r²SCAN single point with electric field gradients (13 atoms, 160 k-points): 28 s on 4 vCPUs (AMD EPYC).", "Together these used 5.9 vCPU-minutes."]}}